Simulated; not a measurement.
{"formula": "CoPd12Pt3", "space_group": "P4/mmm", "property": "magnetic ground state among collinear orders", "method": {"name": "r²SCAN", "program": "dft", "known_error": "On metals of V to Ni other than oxides and halides in our tests, it told rightly whether a magnet has a net moment or is an antiferromagnet in 82 of 96, made strong magnets' net moments 14% too large on average, and gave moments to 13 of 22 that have no magnetic order. Its competing phases and elements may have used any of our builds. Put on one zero, their energies agreed within 0.13 meV per atom in nine of ten, but about one magnetic run in fifty ended in another state."}, "notes": ["The moments are spins alone, and a site's is that within a sphere whose radius is about 0.4 of its atom's shortest bond.", "A label such as Pd1 counts that element's sites, in the structure's order.", "The values with spin–orbit coupling rest on a further run, with no atom moved and the spins started along c. All the others leave it out.", "Moments that are too large can reverse the polarisation's sign, as they do in iron.", "r²SCAN puts the magnetic metals Cr, Fe and Co too low in energy beside many of their compounds, so one that has been made can seem unstable, most of all where that element is among its competing phases.", "In our tests r²SCAN made most magnetic metals' net moments too large, a few by over half. A weak moment can be several times too large, and even a large one may not be real."], "caution": "Some of these results are doubtful; see the notes after them.", "structure": {"cell": {"a": 3.906, "c": 15.546}, "sites": [["Co", "1a", 0, 0, 0], ["Pd", "1c", 0.5, 0.5, 0], ["Pd", "1d", 0.5, 0.5, 0.5], ["Pd", "2h", 0.5, 0.5, 0.246], ["Pd", "4i", 0, 0.5, 0.1191], ["Pd", "4i", 0, 0.5, 0.3734], ["Pt", "1b", 0, 0, 0.5], ["Pt", "2g", 0, 0, 0.2471]], "relaxed_in": "r²SCAN", "starting_structure": "a calculated one from the Alexandria database"}, "values": {"magnetic_order": "ferromagnetic", "kind_of_order_is_decided_in_this_method": true, "net_moment_μB_per_formula_unit": 8.05, "magnetisation_T": 0.4, "site_moments_μB": {"Co": 2.37, "Pd1": 0.38, "Pd2": 0.37, "Pd3": 0.34, "Pd4": 0.4, "Pd5": 0.41, "Pt1": 0.48, "Pt2": 0.42}, "spin_polarisation_at_fermi_level_percent": -52, "with_spin_orbit": {"sizes_of_spin_moments_μB": {"Co": 2.35, "Pd": {"from": 0.23, "to": 0.34}, "Pt": 0.26}, "net_spin_moment_μB_per_formula_unit": 6.22}, "without_it_on_the_same_k_points": {"sizes_of_spin_moments_μB": {"Co": 2.36, "Pd": 0.36, "Pt": 0.38}, "net_spin_moment_μB_per_formula_unit": 7.41}, "list_of_orders": [{"order": "parallel spins", "energy_meV_per_magnetic_atom": 0}, {"order": "spins opposed in none of the Co–Co pairs at 3.91 Å and half at 15.46 Å", "energy_meV_per_magnetic_atom": 48}, {"order": "spins opposed in none of the Co–Co pairs at 3.91 Å and all at 15.46 Å", "energy_meV_per_magnetic_atom": 60}, {"order": "parallel spins with another filling of the orbitals", "energy_meV_per_magnetic_atom": 116}, {"order": "spins opposed in all of the Co–Co pairs at 3.91 Å and all at 15.46 Å", "energy_meV_per_magnetic_atom": 139}]}, "ground_state": {"method": "r²SCAN", "program": "dft", "energy_above_hull_meV_per_atom": 21}, "notes_on_the_results": {"notes": ["By their coarse meshes of k-points, the list's energies can be several meV off.", "The polarisation is averaged over about 0.1 eV, and is negative since it favours the minority spin.", "This is the lowest state found from nine collinear starts. The list's distances and energies, per Co, are from rougher runs with fewer k-points, on the structure relaxed from parallel spins. With the two compared states relaxed and with the full k-points, the best other state of short period (spins opposed in none of the pairs at 3.91 Å and all at 15.46 Å) lies 59 meV per Co higher. Most of the moment lies outside the spheres of the atoms that count as magnetic, so these energies aren't couplings between those atoms' spins. An order that turns over less often, as with two layers up and two down, or unevenly, as with one spin in four, lies closer to parallel spins, at +30 meV per Co with the full k-points, but isn't counted as the best other state. The list leaves out further states, from +127 up."]}}